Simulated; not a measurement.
{"formula": "Ni2IrPd", "space_group": "P4/mmm", "property": "optical response and colour of a metal", "method": {"name": "r²SCAN", "program": "dft", "known_error": "In our tests on 21 metals, its reflectance near 633 nm missed the measured one by 4 percentage points in the median, but by 19 to 28 in copper, TiN and AuAl₂, and in an earlier test by 38 in VN."}, "notes": ["The spectrum is that of independent particles, without local fields or spin–orbit coupling. The free electrons' damping isn't calculated, but taken as 0.1 eV. The transitions between bands are smeared by 0.1 eV, and their lifetimes, which would smooth peaks and dips, are left out.", "A reflectance is a flat surface's at normal incidence, and the colour is that of its mirror reflection in daylight. They and ε are means over polarisations. The film is free-standing and has that mean ε, and the sunlight is AM1.5G. The sphere is far smaller than the wavelength, and a value for a range is a mean over photon energy.", "These are the figures of the magnetic order that is given, and can change much with that order. The plasma energy and colour can be far off if the moments are false.", "The lowest plasmon is taken as the first energy at which ε₁ rises through zero with an ε₂ under 2, or under 5 if that zero is sharp. The strongest peak of energy loss can lie far higher. Over 8 eV ε₁ often grazes zero, so the plasmon can be many eV wide, and another zero could have counted. Its energy hasn't been tested against measurement.", "The remaining notes are on the crystal's structure and ground state.", "r²SCAN can give a metal moments that are too large, or that the real one lacks, and can choose the wrong order."], "structure": {"cell": {"a": 2.668, "c": 7.121}, "sites": [["Ni", "2g", 0, 0, 0.2433], ["Ir", "1c", 0.5, 0.5, 0], ["Pd", "1d", 0.5, 0.5, 0.5]], "relaxed_in": "r²SCAN", "starting_structure": "a calculated one from the Alexandria database"}, "values": {"unscreened_plasma_energy_of_free_electrons_eV": 4.06, "least_unscreened_plasma_energy_over_polarisations_eV": 2.03, "polarisation_of_plasmon_and_onset": "across c", "lowest_plasmon_eV": 23.23, "interband_onset_eV": null, "reflectance_percent": {"450 nm": 72, "550 nm": 76, "633 nm": 77, "650 nm": 77}, "permittivity_at_633_nm": {"ε1": -25, "ε2": 29}, "interband_ε2": {"0.5 eV": 220, "0.75 eV": 143, "1 eV": 94, "1.25 eV": 63, "1.5 eV": 46, "2 eV": 27, "3 eV": 11, "5 eV": 4.4}, "plasmonic_quality_−ε1/ε2_at_633_nm": 0.87, "colour_CIELAB": {"L*": 90, "a*": 0, "b*": 3, "C*": 3}, "sunlight_absorbed_by_an_opaque_piece_percent": 22, "daylight_through_a_10_nm_film_percent": 15, "width_of_hyperbolic_range_eV": 0.0, "absorption_of_a_small_sphere_in_water_um2_per_um3": {"400 to 700 nm": 10, "700 to 1350 nm": 1.9}, "mean_interband_ε2_from_800_to_2500_nm": 103}, "ground_state": {"method": "r²SCAN", "program": "dft", "energy_above_hull_meV_per_atom": 55, "magnetic_order": "antiferromagnetic"}, "notes_on_the_results": {"notes": ["The free electrons' plasma energy is 4.06 eV (4.8 across c and 2.0 along c). The plasmon is given for light polarised across c, where the crystal conducts best. That polarisation's ε₁ first rises through zero at 8.33 eV, but with an ε₂ of 2.7 that is too damped to count as a plasmon. With such a loss a zero counts only if its width is under a fifth of its energy, and this one's width is 3.73 eV. The lowest zero that is sharp, or has little loss, is the plasmon at 23.23 eV.", "For light polarised across c, the ε₂ of the transitions between bands is already over 1 at 0.3 eV, the lowest energy that is looked at, so no onset is given. A clear window, in which it stays under 1 just above the plasmon, is looked for only where the plasmon lies under 5 eV.", "The absorption of a small sphere of it in water has no strong, clear peak between 0.5 and 5 eV, but rises to 120 μm² per μm³ by 5 eV. The sphere's plasmon needs ε₁ near −3.5 and a small ε₂.", "From 0.3 eV, the lowest energy that is looked at, to 0.83 eV, ε₁ is negative for one polarisation and positive for another, and that is the widest of several such stretches. But to count as hyperbolic it has to be larger in size than ε₂ in both, and no such range is 0.05 eV wide. Within that stretch it comes nearest at 0.52 eV, where ε is −106 + 244i across c and 74 + 172i along c."]}, "run_times": {"this_property": ["r²SCAN single point with independent-particle optics (8 atoms, 2,028 k-points, 1,014-point k-mesh for the optics, 145 bands, k·p interpolation between the k-points, spin-polarised): 1.7 min on 16 vCPUs (AMD EPYC)."]}}